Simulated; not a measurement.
{"formula": "TbAuAl", "space_group": "Pnma", "property": "plasma frequency and Fermi velocity", "method": {"name": "r²SCAN", "program": "Our DFT code and BoltzTraP2 26.3.1", "known_error": "In our tests on 28 metals, its plasma frequencies missed the measured ones by 13% in the median and were mostly too high, most of all in the magnets Fe and FeSn, at 1.7 and 2.6 times the measured."}, "notes": ["BoltzTraP2 interpolated the bands from 959 irreducible k-points. The sums over the Fermi surface are at 300 K, without spin–orbit coupling. The plasma frequency is Drude's, unscreened. All electrons are taken to have one mean free path λ, which isn't calculated. Correlations that make electrons heavier are left out.", "The remaining notes are on the crystal's structure and ground state.", "Tb is calculated as trivalent, with its 4f electrons held in the core, so their moment and levels are left out. Its PAW file is pslibrary's, regenerated with an added f projector that was set by agreement with VASP.", "The ground state's values with spin–orbit coupling are our DFT code's without it, plus the changes that VASP finds in r²SCAN, since our DFT code can't add it with our PAW files that hold 4f electrons in the core."], "caution": "The crystal's structure or ground state is in some doubt; see the notes after the results.", "structure": {"cell": {"a": 7.23, "b": 4.453, "c": 7.749}, "sites": [["Tb", "4c", 0.0082, 0.25, 0.1975], ["Au", "4c", 0.2884, 0.25, 0.9059], ["Al", "4c", 0.1729, 0.25, 0.5787]], "relaxed_in": "r²SCAN", "starting_structure": "a calculated one from the Materials Project"}, "values": {"plasma_frequency_eV": 3.43, "rms_fermi_velocity_1e5_m_per_s": 4.23, "resistivity_times_mean_free_path_1e-16_ohm_m2": 19.0, "lowest_plasma_frequency_eV": 2.62, "highest_plasma_frequency_eV": 4.48, "resistivity_times_mean_free_path_along_best_axis_1e-16_ohm_m2": 11.0, "resistivity_times_mean_free_path_along_worst_axis_1e-16_ohm_m2": 31.5}, "ground_state": {"method": "r²SCAN", "program": "our DFT code", "energy_above_hull_meV_per_atom": 0, "magnetic_order_without_4f_moments": "none"}, "notes_on_the_results": {"notes": ["The plasma frequency is 4.48 eV along b, 2.90 along c and 2.62 along a, with a root mean square of 3.43. On their own k-mesh, these sums have 0.52 states per eV and atom at the Fermi level.", "The resistivity times λ is 11.0 × 10⁻¹⁶ Ω m² along b, 28.6 along c and 31.5 along a, with a harmonic mean of 19.0.", "The remaining notes are on the crystal's structure and ground state.", "Only estimates put some other structures of this formula higher, so one may still be lower. They rest partly on a stored DFT result in VASP's r²SCAN, shifted by a fit to the scale of our DFT code's r²SCAN, and partly on a structure that a learned potential relaxed, and DFT didn't."]}, "run_times": {"this_property": ["Our DFT code, r²SCAN single point with band energies, 7 runs (12 atoms, 200 k-points): from 11 s (bands at 69 k-points) to 37 s (bands at 959 k-points) on 16 vCPUs (AMD EPYC), summing to 2.4 min.", "BoltzTraP2, band interpolation and Boltzmann transport, 4 runs (12 atoms, 6 bands): from 3 s (69 irreducible k-points) to 7 s (959 irreducible k-points) on 4 vCPUs (AMD EPYC), summing to 17 s.", "Together these used 39 vCPU-minutes."]}}